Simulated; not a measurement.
{"formula": "MgCd4S5", "space_group": "R3m", "property": "point defect", "of": {"defect": "Cd on Mg's site"}, "method": {"name": "r²SCAN+rVV10 supercell at one k-point, searched from several starting structures in PBEsol, corrected for its size, and set against HSE06's band edges", "program": "VASP 6.6.1, with our DFT code for the band edges and the permittivity, and pydefect 0.10.1 for the correction", "known_error": "This sort of defect wasn't checked systematically, but donors' levels deeper than 0.1 eV were 0.4 eV from measured ones on average, and anion vacancies' 0.6 eV; formation energies were 0.5 eV off for Schottky and Frenkel pairs, nearly all in halides, and a like calculation of neutral oxygen vacancies was 0.8 eV off."}, "notes": ["Charges from +2 to −2 were calculated, in a supercell of 70 atoms whose images lie 10.9 Å apart. There, at one mean-value k-point, away from Γ, VASP relaxed 15 defect structures with PBEsol, and then, with r²SCAN+rVV10, the best at each charge that the defect held. A relaxation stops, often at its first step in the second functional, once it is predicted to gain under 4 meV more in the first or 8 meV in the second, and that gain is counted. One that runs out of steps may have up to 50 meV left. The size correction (after Kumagai and Oba) uses a static permittivity of 8.2 to 8.3 by axis.", "An electron that might trap itself beside it wasn't sought. Only the nearest neighbours are listed, so longer bonds may be left out.", "The remaining notes are on the crystal's structure and ground state.", "The gap in r²SCAN+rVV10 is typically 20 to 30% too narrow, by our tests."], "caution": "Some of these results are doubtful; see the notes after them.", "values": {"host_band_gap_eV": 2.39, "stable_charges": [0], "transition_levels": [], "formation_energy_with_fermi_level_at_valence_band_top_eV": {"+2": 0.6, "0": -0.11}, "formation_energy_with_fermi_level_in_mid_gap_eV": -0.11, "growth_for_these_energies": {"favours_the_defect": "most", "chemical_potentials_from_elements_at_0_K_eV": {"Cd": -1.57, "Mg": -3.4}, "in_equilibrium_with": ["the phases into which the crystal would decompose, in its place", "solid CdS from the Materials Project"]}}, "structure": {"cell": {"a": 4.108, "c": 50.325}, "sites": [["Mg", "3a", 0, 0, 0], ["Cd", "3a", 0, 0, 0.2], ["Cd", "3a", 0, 0, 0.398], ["Cd", "3a", 0, 0, 0.6008], ["Cd", "3a", 0, 0, 0.7991], ["S", "3a", 0, 0, 0.1497], ["S", "3a", 0, 0, 0.3476], ["S", "3a", 0, 0, 0.5506], ["S", "3a", 0, 0, 0.7488], ["S", "3a", 0, 0, 0.9515]], "relaxed_in": "r²SCAN+rVV10", "starting_structure": "a calculated one from the Alexandria database"}, "ground_state": {"method": "r²SCAN+rVV10", "program": "our DFT code", "energy_above_hull_meV_per_atom": 16, "magnetic_order": "none"}, "notes_on_the_results": {"notes": ["Its formation energy is below zero at every Fermi level, so either the crystal takes up this defect in bulk, or a competing phase that would limit it isn't listed.", "Aligned by the mean electrostatic potential, HSE06's valence-band top lies 0.38 eV below r²SCAN+rVV10's, and its conduction-band bottom 0.24 eV above r²SCAN+rVV10's, whose gap is 1.77 eV with the supercell's settings. Unless it is said below, a deep level stays put while those edges move, so its depth changes by that edge's shift.", "The defect is neutral at every Fermi level, with no level in the gap. No positive state was found to be stable in the gap (though the crossing (+2/0) lies only 0.36 eV inside the valence band).", "At a charge of 0, it has 4 S at 2.54 to 2.57 Å, where Mg had 4 S at 2.44 to 2.48 Å.", "At a charge of +2 it or the atoms near it can rearrange, but the best such structure that was found misses being stable by 0.71 eV where it comes nearest: it has 4 S at 2.45 to 2.72 Å, where Mg had 4 S at 2.44 to 2.48 Å, and lies 0.7 Å off the site, and 2 S atoms have moved 0.8 to 1.1 Å off their sites.", "These energies put the crystal 16 meV per atom above its competing phases of other formulas, which is within the functional's error, so it is taken as level with them, which narrows the chemical potentials' range or fixes them."]}, "run_times": {"this_property": ["Our DFT code, r²SCAN single point, 2 runs (10 atoms): 7 s (49 k-points) and 14 s (196 k-points) on 4 vCPUs (AMD EPYC).", "Our DFT code, r²SCAN single point with band energies, 3 runs (10 atoms): from 8 s (49 k-points, bands at 3 k-points) to 14 s (49 k-points, bands at 28 k-points) on 4 vCPUs (AMD EPYC), summing to 35 s.", "Our DFT code, HSE06 single point (10 atoms, 49 k-points): 30 s on 16 vCPUs (AMD EPYC).", "Our DFT code, r²SCAN DFPT Γ-point phonons, permittivity and Born charges with their ground state (10 atoms, 100 k-points, further k-points of its own for the field's response): 67 s on 16 vCPUs (AMD EPYC).", "pydefect, finite-size charge corrections, 16 runs: 2 to 5 s each on 4 vCPUs, summing to 42 s.", "Its runs, timed or not, include those on the perfect crystal, and any on an element, but not those behind its hull of competing phases."]}}